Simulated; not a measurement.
{"formula": "Sr3CuAu", "space_group": "C2/m", "property": "orbital make-up of the electronic states", "method": {"name": "r²SCAN, with Löwdin's projections of the states", "program": "our DFT code", "known_error": "In our tests on 61 crystals, our DFT code and VASP agreed within 0.05 eV on a centre and 1 point on a share nine times in ten, but another choice of orbitals often changes a share by 10 to 60% of itself, and typically moves a centre by 0.1 eV, or by 0.3 for an early metal's d and 0.7 for a metal's p."}, "notes": ["Our DFT code projects the states on free atoms' orbitals, made orthogonal by Löwdin's method, and our own script averages over energy, so counts and shares are approximate.", "A shell's centre is the mean energy of the middle 80% of its filled states, over all its element's atoms, and its marks are the means around their 10% and 90% points. Its count includes its share of the bonds, so a formally empty shell has one too.", "Energies are from the Fermi level, and states are counted down to −12 eV. A shell may have gaps between its marks, so its centre is a mean and needn't be a level. Weight in a distant band can pull a mark far out, and the centre too.", "Densities of states are of both spins, and are converged to about 5%, except beside narrow peaks and in dips. Those at the Fermi level are averaged over about 0.1 eV, so beside a steep edge they take in its tail.", "The rest of the states lies in shells that aren't named, such as most elements' outer s, or in no orbital, as between the atoms. Most metals' empty p shells aren't projected on, so their neighbours' counts and shares take in part of that weight.", "The empty d shell of Sr is projected on for the shares, and not for the counts.", "The d shell of Sr is wide enough to take in part of the neighbours' states, so its weight at the Fermi level can be too high.", "These states are calculated without spin–orbit coupling, which would split Au 5d."], "caution": "The crystal's structure or ground state is in some doubt; see the notes after the results.", "values": {"filled_shells": {"Cu 3d": {"electrons_per_atom": 9.9, "centre_eV": -2.99, "lower_mark_eV": -3.5, "upper_mark_eV": -2.3}, "Au 5d": {"electrons_per_atom": 9.9, "centre_eV": -4.57, "lower_mark_eV": -4.8, "upper_mark_eV": -4.3}}, "states_at_the_fermi_level_per_eV_per_atom": 0.69, "mean_states_per_eV_per_atom_in_ranges_from_the_fermi_level": {"−1.5 to 0 eV": 0.49, "−0.3 to 0 eV": 0.64, "0 to 0.3 eV": 0.77, "0 to 1.5 eV": 0.96}, "shares_at_the_fermi_level_percent": {"Sr 4d": 65, "Cu 3d": 1, "Au 5d": 1, "the rest": 33}, "states_at_the_fermi_level_per_eV_per_atom_of_its_element": {"Sr 4d": 0.74, "Cu 3d": 0.047, "Au 5d": 0.033}}, "structure": {"cell": {"a": 17.338, "b": 4.327, "c": 9.006, "beta": 92.41}, "sites": [["Sr", "4i", 0.0515, 0, 0.3287], ["Sr", "4i", 0.2379, 0, 0.6861], ["Sr", "4i", 0.3946, 0, 0.0649], ["Cu", "4i", 0.2235, 0, 0.0403], ["Au", "4i", 0.3948, 0, 0.4251]], "relaxed_in": "r²SCAN", "starting_structure": "a calculated one from the Alexandria database"}, "ground_state": {"method": "r²SCAN", "program": "our DFT code", "energy_above_hull_meV_per_atom": 64, "magnetic_order": "none"}, "notes_on_the_results": {"notes": ["Within 1.5 eV of the Fermi level the density of states, per eV and atom and averaged over about 0.1 eV, is highest (1.33) at +1.25 eV. Within 1.5 eV of the Fermi level it is lowest (0.34) at −1.10 eV.", "The remaining notes are on the crystal's structure and ground state.", "Started from a learned potential's guess instead, DFT relaxes the crystal into another form, with space group C2/m and 35.43 Å³ per atom, which is 9 meV per atom lower, and which the energy above the hull doesn't count."]}, "run_times": {"this_property": ["Our DFT code, r²SCAN single point with density of states, 2 runs (10 atoms, 324 k-points, 2,048-point k-mesh for the density of states): 94 s to 1.9 min each on 16 vCPUs (AMD EPYC).", "Of these, the runs added for the analysis of the shells (methods run: r²SCAN) used 25 vCPU-minutes.", "Of these, the runs added for the analysis of the Fermi level (methods run: r²SCAN) used 30 vCPU-minutes.", "A calculation may also rest on runs that weren't added for it."]}}